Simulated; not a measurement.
{"material": "amorphous Co₅₆Al₁₉Ga₁₄Zr₁₁", "nominal_atomic_percent": {"Al": 19.0, "Co": 56.0, "Ga": 14.0, "Zr": 11.0}, "how_its_cells_were_made": "The learned potential PET-OMat-S 1.0 cooled 4 melts of about 100 atoms (starting temperature 1800 to 2200 K) at 20 to 24 K/ps, with its pressure corrected to DFT's, to 45% of their starting temperature, and then to 300 K in a few ps. VASP, in r²SCAN at one k-point, with collinear spin from a ferromagnetic start, then relaxed each glass's atoms and volume at 0 K. So fast a quench leaves more disorder than a real glass has, and the composition may really crystallise or unmix.", "cell": "Number 4 of 4. One cell's values scatter about the glass's.", "atoms_in_the_cell": {"Al": 19, "Co": 57, "Ga": 14, "Zr": 11}, "structure": {"method": "A learned potential's quench, relaxed in r²SCAN by VASP.", "cubic_cell_side_angstrom": 11.008, "positions_angstrom": {"Al": [[6.86, 9.02, 7.84], [7.57, 6.93, 9.78], [2.88, 0.37, 7.98], [10.07, 2.02, 8.72], [3.01, 10.69, 1.73], [6.08, 8.88, 10.88], [9.64, 0.47, 10.94], [8.51, 5.89, 1.06], [9.08, 7.53, 5.56], [7.13, 7.98, 2.31], [1.93, 10.28, 5.64], [2.4, 5.94, 1.74], [7.16, 6.09, 4.33], [4.93, 6.38, 2.79], [3.73, 3.89, 10.1], [1.1, 7.42, 10.88], [4.58, 4.53, 7.18], [9.63, 0.35, 2.64], [7.38, 1.05, 7.57]], "Co": [[2.04, 4.4, 7.82], [8.6, 4.55, 9.75], [0.66, 1.36, 5.05], [3.87, 9.05, 7.53], [0.13, 10.92, 7.25], [10.36, 10.33, 4.92], [6.15, 6.54, 0.65], [5.2, 1.94, 7.08], [2.17, 7.78, 6.12], [9.99, 6.57, 10.08], [8.63, 9.86, 6.45], [3.43, 2.61, 8.24], [7.87, 10.19, 1.27], [5.17, 7.66, 8.85], [7.7, 2.08, 3.0], [1.96, 3.6, 1.07], [9.22, 5.07, 5.3], [4.4, 8.43, 1.64], [2.58, 5.34, 5.74], [9.15, 10.75, 8.58], [5.51, 1.84, 4.1], [4.49, 4.74, 1.06], [0.38, 6.13, 6.09], [1.11, 2.08, 7.36], [10.91, 4.39, 8.72], [10.85, 3.7, 6.37], [5.57, 5.49, 9.31], [3.36, 4.28, 3.31], [8.72, 9.28, 3.68], [5.13, 10.47, 8.79], [6.46, 3.48, 8.37], [7.88, 2.15, 9.79], [9.61, 5.83, 7.58], [1.13, 1.3, 0.81], [7.17, 10.95, 9.93], [1.7, 9.23, 7.93], [0.79, 0.32, 9.53], [6.92, 8.76, 5.05], [1.97, 8.41, 1.82], [9.55, 1.38, 6.41], [9.12, 8.01, 8.13], [8.75, 4.37, 3.05], [8.52, 9.1, 10.16], [0.9, 10.04, 0.56], [10.89, 8.62, 6.69], [3.14, 1.14, 10.48], [0.69, 6.91, 8.36], [5.04, 10.93, 0.37], [9.3, 6.7, 3.22], [3.33, 0.42, 4.01], [11.0, 6.26, 1.71], [10.61, 2.52, 2.11], [8.7, 3.6, 7.54], [5.02, 4.96, 4.82], [2.88, 6.73, 3.92], [0.95, 10.59, 3.16], [1.7, 5.28, 10.23]], "Ga": [[9.68, 2.65, 4.41], [1.8, 2.06, 3.04], [8.7, 3.06, 0.9], [1.42, 2.7, 9.75], [6.18, 4.03, 2.79], [7.79, 0.45, 4.82], [3.07, 6.64, 8.23], [10.85, 9.12, 9.45], [10.74, 4.35, 0.26], [6.87, 1.3, 0.94], [5.35, 1.68, 9.64], [6.43, 4.0, 10.94], [3.42, 9.02, 3.85], [3.9, 6.74, 10.79]], "Zr": [[0.56, 7.99, 4.0], [9.9, 8.62, 1.31], [3.12, 9.41, 10.18], [3.13, 2.58, 5.48], [5.08, 10.69, 5.92], [0.69, 4.61, 3.77], [7.16, 5.96, 7.2], [4.79, 7.3, 5.78], [4.25, 2.22, 1.75], [7.01, 3.29, 5.52], [5.74, 10.47, 2.89]]}}, "density": {"method": "The volume that VASP's r²SCAN gave after the learned potential's quench.", "known_error": "Against 31 measured amorphous metals it was 3% high on average, and its root-mean-square error in a change was 9%.", "g_per_cm3": 7.28}}